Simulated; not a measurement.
{"formula": "Ca6RuSb2", "space_group": "P-62m", "property": "plasma frequency and Fermi velocity", "method": {"name": "r²SCAN+rVV10", "program": "The DFT code and BoltzTraP2 26.3.1", "known_error": "In our tests on 28 metals, its plasma frequencies missed the measured ones by 13% in the median and were mostly too high, most of all in the magnets Fe and FeSn, at 1.7 and 2.6 times the measured."}, "notes": ["BoltzTraP2 interpolated the bands from 240 irreducible k-points. The sums over the Fermi surface are at 300 K, without spin–orbit coupling. The plasma frequency is Drude's, unscreened. All electrons are taken to have one mean free path λ, which isn't calculated. Correlations that make electrons heavier are left out.", "These are the figures of the magnetic order that is given, and can change much with that order.", "The remaining notes are on the crystal's structure and ground state.", "The magnetic orders were compared without spin–orbit coupling, which is strong on Ru, and can change which is lowest.", "r²SCAN+rVV10 can give a metal moments that are too large, or that the real one lacks, and can choose the wrong order."], "structure": {"cell": {"a": 8.199, "c": 4.437}, "sites": [["Ca", "3f", 0.4072, 0, 0], ["Ca", "3g", 0.7601, 0, 0.5], ["Ru", "1a", 0, 0, 0], ["Sb", "2d", "1/3", "2/3", 0.5]], "relaxed_in": "r²SCAN+rVV10", "starting_structure": "a calculated one from the Alexandria database"}, "values": {"plasma_frequency_eV": 1.02, "rms_fermi_velocity_1e5_m_per_s": 1.9, "resistivity_times_mean_free_path_1e-16_ohm_m2": 113, "lowest_plasma_frequency_eV": 0.67, "highest_plasma_frequency_eV": 1.49, "resistivity_times_mean_free_path_along_best_axis_1e-16_ohm_m2": 61.0, "resistivity_times_mean_free_path_along_worst_axis_1e-16_ohm_m2": 195}, "ground_state": {"method": "r²SCAN+rVV10", "program": "dft", "energy_above_hull_meV_per_atom": 79, "magnetic_order": "antiferromagnetic"}, "notes_on_the_results": {"notes": ["The plasma frequency is 0.67 eV in the ab plane and 1.49 along c, with a root mean square of 1.02. On their own k-mesh, these sums have 0.32 states per eV and atom at the Fermi level.", "The resistivity times λ is 195 × 10⁻¹⁶ Ω m² in the ab plane and 61.0 along c, with a harmonic mean of 113."]}, "run_times": {"this_property": ["r²SCAN+rVV10 single point with band energies, 7 runs (18 atoms, 6×6×6 k-mesh, spin-polarised): from 39 s (bands at 28 k-points) to 3.2 min (bands at 320 k-points) on 16 vCPUs (AMD EPYC), summing to 14 min.", "BoltzTraP2, band interpolation and Boltzmann transport, 4 runs (18 atoms, 10 bands): from 2 s (28 irreducible k-points) to 3 s (240 irreducible k-points) on 4 vCPUs (AMD EPYC), summing to 9 s.", "Together these used 3.6 vCPU-hours."]}}